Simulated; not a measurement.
{"formula": "ZnFe(PO4)2", "space_group": "P2_1/m", "property": "magnetic ground state among collinear orders", "method": {"name": "r²SCAN+U (U = 2.5 eV on Fe)", "program": "dft", "known_error": "On oxides and halides with a U in our tests, it told rightly whether a magnet has a net moment or is an antiferromagnet in 158 of 184, missed measured ordered moments by 0.3 μB on average, and gave an order to 10 of 11 that really have none. Its competing phases and elements may have used one too. Put on one zero, their energies agreed within 0.13 meV per atom in nine of ten, but about one magnetic run in fifty ended in another state."}, "notes": ["The moments are spins alone, and a site's is that within a sphere whose radius is about 0.4 of its atom's shortest bond.", "A label such as O2 counts that element's sites, in the structure's order.", "The polarisation is averaged over about 0.1 eV."], "caution": "Some of these results are doubtful; see the notes after them.", "values": {"magnetic_order": "ferromagnetic", "kind_of_order_is_decided_in_this_method": true, "net_moment_μB_per_formula_unit": 4.0, "magnetisation_T": 0.34, "site_moments_μB": {"Zn": -0.08, "Fe": 3.86, "O2": -0.1, "O4": -0.1}, "spin_polarisation_at_fermi_level_percent": 99, "whole_band_gap_of_the_insulating_spin_eV": 2.6, "list_of_orders": [{"order": "parallel spins", "energy_meV_per_magnetic_atom": 0}, {"order": "spins opposed in all of the Fe–Fe pairs at 4.80 Å, none at 5.26 Å and none at 6.19 Å", "energy_meV_per_magnetic_atom": 6.6}, {"order": "spins opposed in none of the Fe–Fe pairs at 4.80 Å, 1/4 at 5.26 Å and 1/4 at 6.19 Å", "energy_meV_per_magnetic_atom": 23}, {"order": "spins opposed in all of the Fe–Fe pairs at 4.80 Å, half at 5.26 Å and half at 6.19 Å", "energy_meV_per_magnetic_atom": 29}]}, "structure": {"cell": {"a": 4.802, "b": 5.834, "c": 9.756, "beta": 90.25}, "sites": [["Zn", "2e", 0.0822, 0.25, 0.2188], ["Fe", "2e", 0.4352, 0.25, 0.7219], ["P", "2e", 0.6031, 0.25, 0.407], ["P", "2e", 0.8819, 0.25, 0.9059], ["O", "2e", 0.1935, 0.25, 0.8772], ["O", "2e", 0.2898, 0.25, 0.3889], ["O", "2e", 0.6672, 0.25, 0.5612], ["O", "2e", 0.8397, 0.25, 0.0596], ["O", "4f", 0.2725, 0.5478, 0.166], ["O", "4f", 0.2548, 0.541, 0.6629]], "relaxed_in": "r²SCAN+U (U = 2.5 eV on Fe)", "starting_structure": "a calculated one from the Alexandria database"}, "ground_state": {"method": "r²SCAN+U", "program": "dft", "energy_above_hull_meV_per_atom": 101}, "notes_on_the_results": {"notes": ["By their coarse meshes of k-points, the list's energies can be several meV off.", "This is the lowest state found from 12 collinear starts. The list's distances and energies, per Fe, are from rougher runs with fewer k-points, on the structure relaxed from parallel spins. With the two compared states relaxed and with the full k-points, the best other state lies 6.8 meV per Fe higher. The list leaves out further states, from +30 up.", "The electrons with a U may settle in several states, and this is the lowest that a search found in this cell.", "The ground state's Fermi level lies about 0.4 eV below a gap of about 2.1 eV, with 2 holes between them for every 24 atoms. It is a half-metal, with its gap in the minority spin.", "The crystal comes out as a metal with its U, which suits insulators: a U favours moments, and an order of charges or orbitals that would open a gap can be missed."]}}